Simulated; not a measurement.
{"formula": "V2CuZn", "space_group": "Pmma", "property": "plasma frequency and Fermi velocity", "method": {"name": "r²SCAN", "program": "The DFT code and BoltzTraP2 26.3.1", "known_error": "In our tests on 28 metals, its plasma frequencies missed the measured ones by 13% in the median and were mostly too high, most of all in the magnets Fe and FeSn, at 1.7 and 2.6 times the measured."}, "notes": ["BoltzTraP2 interpolated the bands from 847 irreducible k-points. The sums over the Fermi surface are at 300 K, without spin–orbit coupling. The plasma frequency is Drude's, unscreened. All electrons are taken to have one mean free path λ, which isn't calculated. Correlations that make electrons heavier are left out."], "values": {"plasma_frequency_eV": 5.18, "rms_fermi_velocity_1e5_m_per_s": 4.87, "resistivity_times_mean_free_path_1e-16_ohm_m2": 9.69, "lowest_plasma_frequency_eV": 4.21, "highest_plasma_frequency_eV": 5.84, "resistivity_times_mean_free_path_along_best_axis_1e-16_ohm_m2": 7.4, "resistivity_times_mean_free_path_along_worst_axis_1e-16_ohm_m2": 15.6}, "structure": {"cell": {"a": 3.199, "b": 3.87, "c": 8.314}, "sites": [["V", "2e", 0.25, 0, 0.1253], ["V", "2f", 0.25, 0.5, 0.8783], ["Cu", "2e", 0.25, 0, 0.6227], ["Zn", "2f", 0.25, 0.5, 0.3784]], "relaxed_in": "r²SCAN", "starting_structure": "a calculated one from the Alexandria database"}, "ground_state": {"method": "r²SCAN", "program": "dft", "energy_above_hull_meV_per_atom": 5, "magnetic_order": "none"}, "notes_on_the_results": {"notes": ["The plasma frequency is 5.84 eV along a, 5.36 along b and 4.21 along c, with a root mean square of 5.18. On their own k-mesh, these sums have 0.56 states per eV and atom at the Fermi level.", "The resistivity times λ is 7.40 × 10⁻¹⁶ Ω m² along a, 9.05 along b and 15.6 along c, with a harmonic mean of 9.69."]}, "run_times": {"this_property": ["r²SCAN single point with band energies (8 atoms, 432 k-points, bands at 138 k-points): 17 s on 4 vCPUs (AMD EPYC).", "r²SCAN single point with band energies, 4 runs (8 atoms, 432 k-points): from 10 s (bands at 336 k-points) to 15 s (bands at 320 k-points) on 16 vCPUs (AMD EPYC), summing to 52 s.", "BoltzTraP2, band interpolation and Boltzmann transport, 3 runs (8 atoms, 8 bands): from 6 s (138 irreducible k-points) to 9 s (847 irreducible k-points) on 4 vCPUs (AMD EPYC), summing to 22 s.", "Together these used 16 vCPU-minutes."]}}